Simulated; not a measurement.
{"formula": "PrHo3S6", "space_group": "P2_1/m", "property": "point defect", "of": {"defect": "interstitial H"}, "method": {"name": "DD-RSH-CAM supercell at one k-point, with the atoms held where r²SCAN left them after a search in PBEsol, and corrected for its size", "program": "VASP 6.6.1, with our DFT code for the band gap and the permittivities, and pydefect 0.10.1 for the correction", "known_error": "Hydrogen's levels were 0.13 eV from measured ones on average in eight semiconductors."}, "notes": ["Charges from +1 to −1 were calculated, in a supercell of 60 atoms whose images lie 11.0 Å apart. There, at one mean-value k-point, away from Γ, VASP relaxed eleven defect structures with PBEsol, and then, with r²SCAN, the best at each charge that the defect held. A relaxation stops, often at its first step in the second functional, once it is predicted to gain under 4 meV more in the first or 8 meV in the second, and that gain is counted. One that runs out of steps may have up to 50 meV left. The size correction (after Kumagai and Oba) uses a static permittivity of 14.3 to 17.0 by axis.", "Only its likeliest places were calculated, so a lower one may have been missed. Only the nearest neighbours are listed, so longer bonds may be left out.", "The remaining notes are on the crystal's structure and ground state.", "Pr and Ho are calculated as trivalent, with their 4f electrons held in the core, so those moments and levels are left out. Their PAW files are pslibrary's, regenerated with an added f projector that was set by agreement with VASP.", "The gap in r²SCAN is typically 20 to 30% too narrow, by our tests."], "structure": {"cell": {"a": 11.043, "b": 3.979, "c": 11.321, "beta": 108.8}, "sites": [["Pr", "2e", 0.0497, 0.25, 0.1954], ["Ho", "2e", 0.1615, 0.25, 0.5871], ["Ho", "2e", 0.4421, 0.25, 0.3328], ["Ho", "2e", 0.6797, 0.25, 0.0019], ["S", "2e", 0.1195, 0.25, 0.9635], ["S", "2e", 0.3943, 0.25, 0.558], ["S", "2e", 0.4778, 0.25, 0.1115], ["S", "2e", 0.7332, 0.25, 0.7715], ["S", "2e", 0.8024, 0.25, 0.2514], ["S", "2e", 0.918, 0.25, 0.5928]], "relaxed_in": "r²SCAN", "starting_structure": "a calculated one from the Materials Project"}, "values": {"host_band_gap_eV": 2.09, "stable_charges": [1, -1], "transition_levels": [{"charges": "+1/-1", "above_valence_band_eV": 1.61, "below_conduction_band_eV": 0.48}]}, "ground_state": {"method": "r²SCAN", "program": "our DFT code", "energy_above_hull_meV_per_atom": 0, "magnetic_order_without_4f_moments": "none"}, "notes_on_the_results": {"notes": ["VASP then ran DD-RSH-CAM on three of the defect's structures and on the perfect cell, with the atoms held. Those are the states that were stable in r²SCAN or might become so, and the hybrid hasn't tested any other charge. The valence-band top is the perfect cell's highest level, moved by r²SCAN's step from its k-point to the true top, and the gap of 2.1 eV is DD-RSH-CAM's by our DFT code. The 4f electrons of Pr and Ho are held in the core, so any band edge, level or trapping that they would bring is left out. DD-RSH-CAM's share of exact exchange falls from 100% at short range to 16% at long range, which is the inverse of the crystal's electronic permittivity, and is half way between at 0.4 Å.", "As the Fermi level rises through the gap, the defect's charge goes from +1 to −1. (+1/−1) lies 1.61 eV above the valence-band top and 0.48 eV below the conduction-band bottom. It takes more than one electron at once (negative U), and there the charge 0 lies 0.44 eV higher by a hydrogen-like estimate.", "Counting from the valence-band top, the study from r²SCAN's energies, in HSE06's gap of 1.8 eV, has (+1/−1) at 1.44 eV. That puts (+1/−1) 0.35 eV below HSE06's conduction-band bottom.", "At a charge of +1, it has 2 S at 1.49 to 1.80 Å. At a charge of −1, it has 2 Ho at 2.15 to 2.49 Å and 1 Pr at 2.17 Å."]}, "run_times": {"this_property": ["Our DFT code, r²SCAN DFPT permittivity and Born charges with their ground state (20 atoms, 48 k-points, 336-point k-mesh for the field's response in a reduced basis): 8.5 min on 16 vCPUs (AMD EPYC).", "Our DFT code, RPA@r²SCAN dielectric matrix at one q-point with its ground state (20 atoms, 2 k-points, 1,964 empty bands, 150 eV screening cutoff): 3.3 min on 16 vCPUs (Intel Xeon).", "Our DFT code, DD-RSH-CAM single point (20 atoms, 36 k-points): 17 min on 32 vCPUs (Intel Xeon).", "Our DFT code, r²SCAN single point (20 atoms, 20 k-points): 22 s on 4 vCPUs (Intel Xeon).", "Our DFT code, HSE06 single point (20 atoms, 36 k-points): 8.8 min on 32 vCPUs (Intel Xeon).", "Our DFT code, r²SCAN single point with band energies (20 atoms, 48 k-points, bands at 4 k-points): 11 s on 16 vCPUs (Intel Xeon).", "Our DFT code, r²SCAN DFPT Γ-point phonons, permittivity and Born charges with their ground state (20 atoms, 48 k-points, 336-point k-mesh for the field's response in a reduced basis): 14 min on 16 vCPUs (AMD EPYC).", "pydefect, finite-size charge corrections, 13 runs: 2 to 3 s each on 4 vCPUs (AMD EPYC), summing to 33 s.", "Its runs, timed or not, include those on the perfect crystal, and the semilocal search for the defect's structures."]}}